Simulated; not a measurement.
{"fragment": "Ni(iPr-dad)2", "formula": "NiC16H32N4", "covered_by": "Ni*, 12 in the cell, or 7.8 a nm²", "abbreviations": {"iPr-dad": "1,4-diisopropyl-1,4-diazabutadiene, C8H16N2"}, "face": "NiSi(111)", "about": "Part of a network of reactions for the thermal atomic layer deposition of NiSi on itself. The slab was cut from the crystal at rev-vdW-DF2's lattice (a = 5.156, b = 3.364, c = 5.600 Å), and is 8.2 Å thick, with its lowest 57% of atoms held and Ni and Si outermost. In rev-vdW-DF2 it had the lowest surface energy, by only 1 to 3%, of 39 endings of 9 low-index faces that aren't polar, each in its smallest cell, at chemical potentials midway between those of the film's equilibria with its two neighbouring solids. In rev-vdW-DF2's tests of this slab with Cl, CO and an adatom, a finer k-mesh than the energies' moved an energy of adsorption by up to 0.01 eV (0.8%), a wider cell (where the site was the same) by 0.009 eV (0.7%), and more held layers by 0.03 eV (2.3%), where the percentages are of those energies' mean size.", "method": "Plane-wave PAW DFT in our DFT code. rev-vdW-DF2 made the structures and vibrations, from starts that learned potentials proposed, and r²SCAN+rVV10, optB88-vdW and RPBE are single points on those structures. optB88-vdW is close kin to rev-vdW-DF2, so their agreement shows little. RPBE has no dispersion, so it binds large fragments too weakly, to the slab and to each other. A star marks what is adsorbed. Energies are electronic, with no zero-point energy unless they say so. PET-MAD ran with D3 dispersion. The slab is Ni56Si64, with its lowest 68 atoms held, in a cell of 1.54 nm² by 30 Å, with a dipole correction. Its k-mesh is 2×2 shifted for structures and 3×3 shifted for energies, which are extrapolated from a Gaussian smearing of 0.2 eV. Each energy had a search for lower electronic states. rev-vdW-DF2's also tested for a magnet, and the other methods have spin only where it found one. But r²SCAN+rVV10, which favours magnets, was tried with spin on this layer in any case. In a bond or a structure the slab's atoms are marked (s) and the layer's (l), and z is from the slab's highest atom under the layer alone. Atoms count as bonded within 1.22 times the sum of their covalent radii plus 0.1 Å, and hollows of different stacking aren't told apart. Wavenumbers are with the slab held still, so by the reduced mass the stretch of a bond to one of its atoms is too low, by up to about half where that atom is much the lighter. The layer is held still too, so the stretch of a heavy atom's bond to one of its light atoms can be several times too low. The layer serves as the surface. Its atoms stay near their places in the lowest arrangement found in which all touch the slab, and none of the slab's moves by over about 1.8 Å. Each energy is taken against that layer alone. Whatever the equation names is added to the whole layer. Whether such a layer would form, or last at a process's temperature, isn't tested here.", "the_layer_alone_in_rev-vdW-DF2": {"copies_by_their_bonds": {"Ni to 4 Ni and 4 Si": 4, "Ni to 1 Ni and 4 Si": 4, "Ni to 2 Ni and 3 Si": 4}, "contacts_of_bonding_length_between_copies": {"Ni–Ni": 12}, "it_rebuilds_the_face": "It moves atoms of the slab by up to about 1.1 Å."}, "known_errors": ["Against 9 binding energies of H, O and small molecules on Ru, Rh and Ir, derived from measurements, the mean absolute error was 0.33 eV (29% of the mean size) in rev-vdW-DF2, 0.49 (43%) in r²SCAN+rVV10, 0.33 (29%) in optB88-vdW and 0.29 (25%) in RPBE. In rev-vdW-DF2, all of them were too strong. RPBE's error is mostly that of NH₃ and two alkanes, which it binds too weakly or not at all. In rev-vdW-DF2, 7 differences between them of over 0.2 eV (0.61 on average) were 25% off, and 100% had the right sign. So rev-vdW-DF2 missed our pass mark (0.2 eV and 25%, with differences under 50% off and 85% right in sign). Trends between faces are barely tested. No measured case had a halogen, a precursor or a large ligand, or was on Mo or a compound.", "In all 26 whole reactions that were checked against tabulated enthalpies (of metal halides, carbonyls and RuO₄), all four methods put the way from the gaseous precursor to the film too far uphill, by a mean 1.6 to 1.9 eV a molecule (47% to 57% of the mean size). Their spread doesn't show this error, and how it's shared among the steps is unknown.", "That check is of clean faces. Among spectators only two values were checked, water's binding among O on Ru and CO's barrier to burning among O on Rh (with 0.44 of a layer, against the measured 0.5), and the mean absolute error was 0.18 eV (20% of the mean size) in rev-vdW-DF2, 0.33 (37%) in r²SCAN+rVV10, 0.18 (21%) in optB88-vdW and 0.27 (30%) in RPBE. These are too few for a pass.", "A lower arrangement may exist. A fragment that is no step's reactant has seldom had such a start.", "Of 161 random states and tops on covered faces, a search twice as long from another seed found one lower by over 0.1 eV for 29 (18%), by 1.12 eV at most, and only a higher one for 25. It found one for 1 of the 2 that had none.", "In 14 random cases with no spin in the narrower cells, VASP's r²SCAN+rVV10 gave the saddles' heights over their two ends within 0.008 eV of this program's on average (1.0% of their mean size), and 0.04 eV at worst."], "search": "The learned potential PET-MAD relaxed 112 starts, and then 96 changes to the lowest. The starts brought the free molecule down onto the layer, and as that could bond its centre to the surface, 72 more were docked. Another learned potential relaxed the lowest again, with more starts. DFT relaxed 4 of the proposed structures.", "reaction": "Ni(iPr-dad)2(g) → Ni(iPr-dad)2*", "its_energy_eV": {"covered": {"rev-vdW-DF2": -2.96, "r²SCAN+rVV10": -3.43, "optB88-vdW": -3.08, "RPBE": -0.21, "range": "3.22 eV, 133% of their mean size (0.47 eV without RPBE)", "signs": "agree"}, "clean": {"rev-vdW-DF2": -2.2, "r²SCAN+rVV10": -2.5, "optB88-vdW": -2.4, "RPBE": 0.35}}, "in_rev-vdW-DF2": {"bonded": "Ni to 1 Si; N to 1 Ni (×2); C to 1 Ni", "bonded_on_the_clean_face": "Ni to 1 Si; N to 1 Si (×2); C to 1 Si", "bonds_to_the_slab_Å": {"Ni1–Si(s)": [2.46], "N12–Ni(l)": [1.93], "C13–Ni(l)": [2.07], "N38–Ni(l)": [1.95]}, "own_bonds_Å": {"C2–C6": 1.53, "C6–C8": 1.53, "Ni1–N12": 1.98, "C6–N12": 1.49, "N12–C13": 1.39, "C13–C15": 1.43, "Ni1–N17": 1.99, "C15–N17": 1.31, "N17–C18": 1.47, "C18–C20": 1.53, "C18–C24": 1.52, "C28–C32": 1.52, "C32–C34": 1.53, "Ni1–N38": 1.97, "C32–N38": 1.49, "Ni1–C39": 1.98, "N38–C39": 1.39, "C39–C41": 1.46, "C41–N43": 1.28, "N43–C44": 1.46, "C44–C46": 1.53, "C44–C50": 1.53}, "bader_charge_e": -0.28, "bader_charges_e": {"Ni1": 0.59, "C2": 0.02, "C6": 0.34, "C8": 0.01, "N12": -1.02, "C13": 0.28, "C15": 0.57, "N17": -1.11, "C18": 0.35, "C20": 0.03, "C24": 0.01, "C28": 0.0, "C32": 0.33, "C34": 0.02, "N38": -1.02, "C39": 0.25, "C41": 0.65, "N43": -1.1, "C44": 0.36, "C46": 0.03, "C50": 0.03}, "work_function_eV": {"the_layer_alone": 4.9, "with_it": 3.77}, "wavenumbers_cm-1": "23 40 48 53 58 74 83 92 95 102 110 114 121 129 132 144 147 157 169 200 209 213 219 221 238 244 250 261 265 267 278 292 313 344 345 353 358 396 414 422 431 434 451 478 481 509 516 523 555 582 597 672 711 787 802 811 821 857 871 876 879 886 892 901 901 911 920 922 929 931 935 957 974 1012 1023 1067 1080 1101 1102 1104 1110 1125 1132 1133 1142 1154 1155 1172 1256 1272 1276 1286 1292 1297 1302 1304 1309 1314 1332 1340 1341 1350 1351 1355 1358 1360 1362 1384 1386 1396 1398 1419 1422 1427 1428 1429 1432 1436 1437 1438 1443 1448 1449 1458 1461 1516 1619 2608 2720 2819 2836 2877 2935 2935 2935 2936 2942 2943 2948 2953 2971 2971 2974 3001 3001 3003 3003 3008 3009 3012 3014 3014 3018 3025 3034 3034 3043 3052 3065", "structure_Å": "Ni1 0.00 0.00 2.22; C2 1.66 2.21 4.51; H3 1.59 3.20 4.98; H4 0.74 1.64 4.73; H5 2.51 1.67 4.96; C6 1.87 2.34 3.00; H7 1.07 2.97 2.56; C8 3.20 3.04 2.73; H9 3.26 3.97 3.31; H10 4.08 2.43 2.99; H11 3.28 3.38 1.66; N12 1.70 1.00 2.39; C13 2.73 0.07 2.50; H14 3.75 0.39 2.73; C15 2.32 -1.25 2.88; H16 3.09 -1.99 3.15; N17 1.05 -1.53 2.96; C18 0.68 -2.81 3.58; H19 1.62 -3.29 3.93; C20 -0.20 -2.54 4.80; H21 -0.49 -3.48 5.28; H22 0.33 -1.92 5.53; H23 -1.11 -2.00 4.51; C24 0.04 -3.77 2.58; H25 0.73 -4.01 1.77; H26 -0.25 -4.70 3.08; H27 -0.86 -3.33 2.12; C28 -3.32 -1.77 2.92; H29 -2.45 -2.42 2.75; H30 -4.09 -1.90 2.10; H31 -3.85 -2.13 3.82; C32 -2.97 -0.30 3.07; H33 -2.54 -0.13 4.07; C34 -4.24 0.54 2.94; H35 -4.73 0.34 1.97; H36 -4.04 1.61 3.01; H37 -4.94 0.27 3.75; N38 -1.95 0.15 2.07; C39 -1.39 1.41 2.21; H40 -1.18 1.95 1.28; C41 -1.48 2.33 3.35; H42 -1.06 3.33 3.10; N43 -1.98 2.10 4.51; C44 -2.01 3.22 5.44; H45 -1.33 4.03 5.11; C46 -1.58 2.73 6.83; H47 -2.25 1.94 7.18; H48 -1.60 3.56 7.55; H49 -0.56 2.33 6.80; C50 -3.44 3.78 5.47; H51 -4.15 2.99 5.76; H52 -3.73 4.16 4.48; H53 -3.51 4.60 6.20; Si(s) 0.53 -0.99 0.03; Ni(l) 2.18 0.57 0.57; Ni(l) -1.89 -0.48 0.23"}, "notes": ["Ni(iPr-dad)2* is bound differently on the clean face (Ni to 1 Si; N to 1 Si (×2); C to 1 Si), so the two faces' values are of unlike states."], "run_times": ["a search for a fragment's layers with the learned potential PET-MAD (157 atoms): 8,563 s on 16 vCPUs (AMD EPYC).", "anneals by molecular dynamics, and relaxations with a learned potential, and not DFT (132 atoms): 110 s on one shared H100.", "relaxations with a learned potential, and not DFT, 2 runs (132 to 185 atoms): 2 to 47 s each on one shared H100.", "rev-vdW-DF2 relaxation of a slab in our DFT code, 8 runs (132 to 185 atoms): 207 to 1,204 s each on 16 vCPUs (AMD EPYC, Intel Xeon).", "rev-vdW-DF2 single point on a slab in our DFT code, with a search for lower electronic states, 3 runs (132 atoms): 88 to 964 s each on 16 vCPUs (AMD EPYC, Intel Xeon).", "a search for a fragment's poses with the learned potential PET-MAD (185 atoms): 2,878 s on 16 vCPUs (AMD EPYC).", "r²SCAN+rVV10 single point on a slab in our DFT code, with a search for lower electronic states, 2 runs (132 to 185 atoms): 588 to 962 s each on 16 vCPUs (AMD EPYC).", "optB88-vdW single point on a slab in our DFT code, with a search for lower electronic states, 2 runs (132 to 185 atoms): 191 to 209 s each on 16 vCPUs (Intel Xeon).", "RPBE single point on a slab in our DFT code, with a search for lower electronic states, 2 runs (132 to 185 atoms): 68 to 162 s each on 16 vCPUs (AMD EPYC, Intel Xeon).", "r²SCAN+rVV10 single point on a slab in our DFT code, with a search for lower electronic states, 2 runs (132 to 185 atoms): 434 to 800 s each on 32 vCPUs (AMD EPYC, Intel Xeon).", "a run of our DFT code that needed more memory, 2 runs (185 atoms): 304 to 435 s each on 16 vCPUs (AMD EPYC, Intel Xeon).", "rev-vdW-DF2 single point on a slab in our DFT code, with a search for lower electronic states, 2 runs (185 atoms): 453 to 612 s each on 32 vCPUs (AMD EPYC).", "rev-vdW-DF2 force constants of an adsorbate by finite differences in our DFT code, 9 runs (185 atoms): 1,335 to 4,892 s each on 16 vCPUs (AMD EPYC, Intel Xeon)."]}